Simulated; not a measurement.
{"title": "On CoCl₂(10-14), one Co atom takes 1 I in exchange for the surface's halide", "sort": "ligand exchange", "process": "A model of a step in thermal atomic layer etching. Materials and reagents are varied systematically, so this pair needn't be a known or workable etch.", "surface": "CoCl₂(10-14). The reacting atom is one of the top Co atoms, chosen for its low coordination. It starts with 5 Cl as neighbours, of which no Cl is terminal.", "notation": "Each energy is that of its equation's right side less the left, so it's negative where energy is released. What isn't in square brackets is a gas.", "series": [{"series": "On chlorides, heavier halides and chlorinated surfaces, a metal atom takes 1 I in exchange for the surface's halide", "what_changes": "the surface", "here": "CoCl₂(10-14)"}, {"series": "On the (10-14) face of a dichloride of the CdCl₂ type, a metal atom takes 1 I in exchange for the surface's halide", "what_changes": "the compound", "here": "CoCl₂"}, {"series": "On CoCl₂(10-14), one Co atom takes 1 of an anionic ligand in exchange for the surface's halide", "what_changes": "the ligand", "here": "I"}, {"series": "On CoCl₂(10-14), one Co atom takes one I after another", "what_changes": "their number", "here": 1}], "method": {"slab": "The slab was cut from the crystal, at r²SCAN+rVV10's lattice, as a stoichiometric and nonpolar one whose ending the learned potential PET-MAD chose. Both its sides were relaxed in r²SCAN+rVV10 before its lowest atoms were held. Its ions start in high spin, all parallel. The searches for lower electronic states keep that order, and no Hubbard U is used. For this record DFT relaxed all but the 18 held atoms of the slab's 72 (Co₂₄Cl₄₈), in a periodic cell of 12.70 by 12.70 Å at 67° (1.49 nm²) that is 27.5 Å high.", "dft": "Plane-wave PAW DFT in our DFT code, with a cutoff of 570 eV (around which the plane waves fade out), the Γ point alone, Gaussian smearing of 0.02 eV and a dipole correction. Each gas is one molecule in a box, at the same cutoff. Structures were converged on r²SCAN+rVV10's own forces, to 0.03 eV/Å unless a doubt says otherwise, by our optimiser, in which a learned potential only chooses the next point. Each energy is then a single point with a search for lower electronic states, magnetic ones included. The values in HSE06-D3(BJ), rev-vdW-DF2, RPBE and ωB97M-V are such single points on r²SCAN+rVV10's structures, and not those methods' own minima or saddles. RPBE has no dispersion term, so can put a state that dispersion binds, as it does a large adsorbed molecule, far too high.", "search": "Each changed surface was searched with the potential PET-MAD-S 1.6, learned from r²SCAN without spin, with D3(BJ) added, in 144 to 480 relaxations from random starts, short hot dynamics, ligands placed anew and hops of anions. That potential was shown Mg in place of Co, and Zn for the reacting atom. The lowest forms were then annealed and ranked again by a second learned potential, for further starts. Only forms in which every ligand is whole and bonded to the reacting atom, and no other metal atom has moved by over 1.6 Å, were counted. Those counts include a deeper search, from new starts and with more moves of anions, for the surface without its Co atom and 2 Cl. The vacancy was also searched without the limit on moves, which gained 0.1 eV at most. Molecules' shapes and spins were searched with the learned potential OrbMol-v2. DFT relaxed the lowest one or few of each, and its own lowest is given. A lower form may exist.", "crystal": "The bulk crystal is CoCl₂ in the space group R-3m, relaxed in r²SCAN+rVV10, with a 7×7×7 mesh of k-points. It starts as a ferromagnet, and its largest moment in μB ends at 2.7 in HSE06-D3(BJ), 2.5 in RPBE, 2.5 in rev-vdW-DF2, 2.6 in r²SCAN+rVV10 and 2.7 in ωB97M-V."}, "known_errors": ["This sort missed our check against the temperatures at which chlorosilanes and TiCl₄ begin to etch fluoride powders, which tests only an order. Over 17 cases, the energy of an atom's whole removal from one flat face in r²SCAN+rVV10 put 28 of 38 like pairs (74%) in the measured order, where the mark was 75% and chance gives 50%. Those cases rest on seven slabs, and no other ligand or sort of surface was tested.", "A search with twice the effort and another seed led DFT to a form of one of the changed surfaces over 0.1 eV lower in 11 of 46 repeated cases (by up to 1.33 eV). Those repeats were made without any deeper search. On halides, slabs with 1.5 to 2.1 times the atoms changed 12 cases' energies by 0.076 eV on average (2.1% of their mean size), and by at most 0.22. VASP, on the same structures and where it found the same total moments, changed 26 cases' energies by 0.035 eV on average (1.3% of their mean size), and by at most 0.18. A finer k-mesh changed 24 cases' energies by 0.007 eV on average (0.2% of their mean size), and by at most 0.08.", "With two or more ligands on the atom, one search alone can miss a far lower form. ", "Molecules and crystals passed our check of the changes between like cases, against measured or tabulated enthalpies, which include the vibrations that these energies lack. r²SCAN+rVV10's mean errors, with their shares of the enthalpies' mean size, were 0.17 eV (5%) for 19 sublimations of halides, 0.10 eV (9%) for 13 gaseous dimers and adducts, 0.31 eV (33%) for 9 gas reactions that each exchange two to four F for Cl (half of it from InF₃ alone) and 0.33 eV (35%) for 4 reactions that form gaseous acetylacetonates. In the first two groups its values mostly lie above the enthalpies. On r²SCAN+rVV10's structures the four shares were 4, 8, 50 and 52% in HSE06-D3(BJ); 11, 10, 39 and 46% in rev-vdW-DF2; 43, 42, 41 and 53% in RPBE; 4, 5, 35 and 24% in ωB97M-V.", "Energies are electronic ones, extrapolated to no smearing, with no zero-point, thermal or entropy terms and no spin–orbit coupling. They hold for this slab and coverage, and the slab's size wasn't varied for this case.", "These are differences between minima. No barrier was calculated, nor any decomposition of the ligands, and each gas is the one written molecule, though some would condense or form larger ones."], "values": [{"quantity": "energy to take up the last ligand from its acid", "definition": "[the starting surface] + HI → [the surface with 1 I on its Co atom and 1 Cl fewer] + HCl", "eV": {"r²SCAN+rVV10": -0.15, "HSE06-D3(BJ)": -0.23, "rev-vdW-DF2": -0.22, "RPBE": -0.09, "ωB97M-V": -0.11}, "agreement": "The 4 methods with dispersion agree on the sign, and span 0.12 eV, or 80% of r²SCAN+rVV10's value. RPBE, without dispersion, has the same sign as r²SCAN+rVV10."}, {"quantity": "energy for the atom to leave with its ligands", "definition": "[the surface with 1 I on its Co atom and 1 Cl fewer] → [the surface without its Co atom and 2 Cl] + CoClI", "eV": {"r²SCAN+rVV10": 2.81, "HSE06-D3(BJ)": 3.06, "rev-vdW-DF2": 2.14, "RPBE": 0.75, "ωB97M-V": 3.06}, "agreement": "The 4 methods with dispersion agree on the sign, and span 0.92 eV, or 33% of r²SCAN+rVV10's value. RPBE, without dispersion, has the same sign as r²SCAN+rVV10."}, {"quantity": "energy for the atom to leave as its plain halide", "definition": "[the starting surface] → [the surface without its Co atom and 2 Cl] + CoCl₂", "eV": {"r²SCAN+rVV10": 2.85, "HSE06-D3(BJ)": 3.03, "rev-vdW-DF2": 2.12, "RPBE": 0.88, "ωB97M-V": 3.11}, "agreement": "The 4 methods with dispersion agree on the sign, and span 0.99 eV, or 35% of r²SCAN+rVV10's value. RPBE, without dispersion, has the same sign as r²SCAN+rVV10."}, {"quantity": "energy of the whole removal from this site", "definition": "[the starting surface] + HI → [the surface without its Co atom and 2 Cl] + CoClI + HCl", "eV": {"r²SCAN+rVV10": 2.66, "HSE06-D3(BJ)": 2.83, "rev-vdW-DF2": 1.92, "RPBE": 0.67, "ωB97M-V": 2.95}, "agreement": "The 4 methods with dispersion agree on the sign, and span 1.03 eV, or 39% of r²SCAN+rVV10's value. RPBE, without dispersion, has the same sign as r²SCAN+rVV10."}, {"quantity": "energy of the whole removal from the bulk crystal", "definition": "[one Co atom's share of the bulk crystal] + HI → CoClI + HCl", "eV": {"r²SCAN+rVV10": 2.12, "HSE06-D3(BJ)": 2.15, "rev-vdW-DF2": 1.69, "RPBE": 0.56, "ωB97M-V": 2.22}, "agreement": "The 4 methods with dispersion agree on the sign, and span 0.53 eV, or 25% of r²SCAN+rVV10's value. RPBE, without dispersion, has the same sign as r²SCAN+rVV10."}], "notes": ["HSE06-D3(BJ)'s values are less sure, since the program warned of the starting surface, the surface with 1 I on its Co atom and 1 Cl fewer and the surface without its Co atom and 2 Cl (dispersion reference change).", "D3's coefficients for Co switch near these structures, by a step of about 0.05 eV for each such atom, so HSE06-D3(BJ)'s values, and any that build on them, are less sure."], "states": {"about": "All of these are r²SCAN+rVV10's, unless a key names another method. An atom's number is its place in the cell, and a bonded neighbour is any atom within about 1.3 times the sum of the covalent radii. Atoms' moments are Hirshfeld's. A slab's gap and edges are those of the whole thin slab at its k-points, surface states and underside included, so they aren't the material's own. Where a molecule has no bound empty level, its LUMO is a state of its box. The dipole is the whole cell's, and is positive where its positive end is on top. Numbers differ from state to state. Positions are those of the reacting atom, its ligands and their bonded neighbours, or of the atoms around a vacancy, with the vacuum along +z.", "each": [{"state": "the starting surface", "formula": "Co₂₄Cl₄₈", "bonded_neighbours_Å": {"Co15": "Cl63 2.32, Cl62 2.32, Cl44 2.35, Cl60 2.49, Cl45 2.49"}, "bonds_that_tie_it_to_the_surface_Å": {"Co15": [2.32, 2.32, 2.35, 2.49, 2.49]}, "bader_charges_e": {"Co15": 1.21}, "moments_muB": {"cell": 72.0, "Co15": 2.64, "sizes on the other Co": "2.62 to 2.64"}, "gap_eV": {"r²SCAN+rVV10": 1.56, "HSE06-D3(BJ)": 3.9}, "band_edges_from_the_vacuum_eV": {"r²SCAN+rVV10": {"highest_filled": -6.66, "lowest_empty": -5.1}, "HSE06-D3(BJ)": {"highest_filled": -7.62, "lowest_empty": -3.72}}, "dipole_e_Å": 0.01, "positions_Å": "Co15 14.56 9.95 13.64; Cl44 14.70 9.74 11.30; Cl45 14.06 7.51 13.74; Cl60 17.00 9.46 13.74; Cl62 15.25 12.11 14.14; Cl63 12.31 10.15 14.15"}, {"state": "the surface with 1 I on its Co atom and 1 Cl fewer", "formula": "Co₂₄ICl₄₇", "other_starts_relaxed_by_dft_lie_higher_by_eV": [0.0, 0.03, 0.03, 0.39], "bonded_neighbours_Å": {"Co15": "Cl62 2.33, Cl44 2.36, Cl60 2.44, Cl45 2.53, I72 2.63"}, "bonds_that_tie_it_to_the_surface_Å": {"Co15": [2.33, 2.36, 2.44, 2.53]}, "ligands'_bonds_to_metal_atoms_Å": ["I: I72–Co15 2.63, I72–Co17 2.64"], "rise_from_its_starting_place_Å": 0.08, "bader_charges_e": {"Co15": 1.13, "I72": -0.4}, "moments_muB": {"cell": 72.0, "Co15": 2.61, "I72": 0.23, "sizes on the other Co": "2.61 to 2.64"}, "gap_eV": {"r²SCAN+rVV10": 1.46, "HSE06-D3(BJ)": 3.51}, "band_edges_from_the_vacuum_eV": {"r²SCAN+rVV10": {"highest_filled": -6.57, "lowest_empty": -5.11}, "HSE06-D3(BJ)": {"highest_filled": -7.27, "lowest_empty": -3.76}}, "dipole_e_Å": 0.0, "positions_Å": "Co15 14.68 9.96 13.72; Co17 11.58 7.89 13.71; Cl44 14.70 9.75 11.36; Cl45 14.06 7.50 13.74; Cl60 17.06 9.44 13.77; Cl62 15.36 12.13 14.18; I72 12.23 10.28 14.62"}, {"state": "HI", "formula": "HI", "bonded_neighbours_Å": {"H1": "I2 1.61"}, "bader_charges_e": {"H1": -0.06, "I2": 0.06}}, {"state": "HCl", "formula": "HCl", "bonded_neighbours_Å": {"H1": "Cl2 1.28"}, "bader_charges_e": {"H1": 0.29, "Cl2": -0.29}}, {"state": "the surface without its Co atom and 2 Cl", "formula": "Co₂₃Cl₄₆", "other_starts_relaxed_by_dft_lie_higher_by_eV": [0.93], "bonded_neighbours_Å": {"Cl43": "Co7 2.34, Co23 2.34", "Cl59": "Co10 2.22, Co23 2.44", "Cl60": "Co16 2.22, Co7 2.44", "Co23": "Cl43 2.34, Cl53 2.43, Cl59 2.44, Cl56 2.50, Cl50 2.50, Cl48 2.52", "Co7": "Cl43 2.34, Cl53 2.43, Cl60 2.44, Cl45 2.50, Cl32 2.51, Cl30 2.52", "Co10": "Cl59 2.22, Cl58 2.27, Cl57 2.29, Cl56 2.29", "Co16": "Cl60 2.22, Cl61 2.27, Cl47 2.29, Cl45 2.29"}, "moments_muB": {"cell": 69.0, "sizes on the other Co": "2.60 to 2.64"}, "gap_eV": {"r²SCAN+rVV10": 1.39, "HSE06-D3(BJ)": 3.7}, "dipole_e_Å": 0.09, "positions_Å": "Co7 14.15 7.48 11.44; Co10 18.08 11.65 13.58; Co16 11.62 7.37 13.58; Co23 16.99 9.37 11.44; Cl43 14.69 9.75 11.33; Cl59 17.01 9.72 13.85; Cl60 13.81 7.60 13.85"}, {"state": "CoClI", "formula": "CoICl", "bonded_neighbours_Å": {"Co1": "Cl2 2.07, I3 2.38"}, "bader_charges_e": {"Co1": 0.9, "Cl2": -0.54, "I3": -0.36}, "moments_muB": {"molecule": 3.0, "Co1": 2.55, "I3": 0.25, "Cl2": 0.2}, "homo_lumo_gap_eV": {"r²SCAN+rVV10": 1.88, "HSE06-D3(BJ)": 3.62}, "positions_Å": "Co1 8.01 8.00 8.66; Cl2 7.97 7.86 10.72; I3 8.09 8.18 6.29"}, {"state": "CoCl₂", "formula": "CoCl₂", "bonded_neighbours_Å": {"Co1": "Cl2 2.06, Cl3 2.06"}, "bader_charges_e": {"Co1": 1.06, "Cl3": -0.53}, "moments_muB": {"molecule": 3.0, "Co1": 2.58, "Cl2": 0.21, "Cl3": 0.21}}]}, "run_times": ["r²SCAN+rVV10 relaxation in our DFT code, with the learned potential PET-MAD choosing the steps, 10 runs (69 to 72 atoms): 333 to 1,230 s each on 16 vCPUs (AMD EPYC, Intel Xeon).", "r²SCAN+rVV10 single point in our DFT code, with a search for lower electronic states, 10 runs (69 to 72 atoms): 234 to 468 s each on 16 vCPUs (AMD EPYC, Intel Xeon).", "search for low forms with the learned potential PET-MAD and D3(BJ), 5 runs (69 to 72 atoms): 426 to 1,533 s each on 16 vCPUs (AMD EPYC).", "search for low forms with the learned potential PET-MAD and D3(BJ) (72 atoms): 906 s on 32 vCPUs (Intel Xeon).", "rev-vdW-DF2 single point in our DFT code, with a search for lower electronic states, 4 runs (69 to 72 atoms): 100 to 525 s each on 16 vCPUs (AMD EPYC, Intel Xeon).", "RPBE single point in our DFT code, with a search for lower electronic states, 4 runs (69 to 72 atoms): 73 to 152 s each on 16 vCPUs (AMD EPYC).", "HSE06-D3(BJ) single point in our DFT code, with a search for lower electronic states, 2 runs (69 to 72 atoms): 38 to 58 s each on one H100.", "ωB97M-V single point in our DFT code, with a search for lower electronic states, 3 runs (69 to 72 atoms): 124 to 126 s each on one H200.", "anneals by molecular dynamics, and relaxations with a learned potential, and not DFT, 3 runs (69 to 72 atoms): 107 to 138 s each on one shared H100.", "HSE06-D3(BJ) single point in our DFT code, with a search for lower electronic states (72 atoms): 5,149 s on 16 vCPUs (Intel Xeon).", "ωB97M-V single point in our DFT code, with a search for lower electronic states (72 atoms): 3,647 s on 16 vCPUs (AMD EPYC).", "search for a molecule's low forms with the learned potential OrbMol-v2, 4 runs (2 to 3 atoms): 9 to 25 s each on 8 vCPUs (AMD EPYC).", "r²SCAN+rVV10 relaxation of a molecule in our DFT code, with the learned potential OrbMol-v2 choosing the steps, 4 runs (2 to 3 atoms): 12 to 187 s each on 16 vCPUs (AMD EPYC, Intel Xeon).", "r²SCAN+rVV10 single point of a molecule in our DFT code, with a search for lower electronic states, 4 runs (2 to 3 atoms): 37 to 147 s each on 8 vCPUs (AMD EPYC).", "rev-vdW-DF2 single point of a molecule in our DFT code, with a search for lower electronic states, 4 runs (2 to 3 atoms): 21 to 140 s each on 8 vCPUs (AMD EPYC, Intel Xeon).", "RPBE single point of a molecule in our DFT code, with a search for lower electronic states, 4 runs (2 to 3 atoms): 9 to 76 s each on 8 vCPUs (AMD EPYC).", "HSE06-D3(BJ) single point of a molecule in our DFT code, with a search for lower electronic states, 2 runs (2 atoms): 17 to 23 s each on 8 vCPUs (AMD EPYC).", "ωB97M-V single point of a molecule in our DFT code, with a search for lower electronic states, 2 runs (2 atoms): 60 to 90 s each on 8 vCPUs (AMD EPYC).", "HSE06-D3(BJ) single point of a molecule in our DFT code, with a search for lower electronic states (3 atoms): 101 s on 16 vCPUs (AMD EPYC).", "ωB97M-V single point of a molecule in our DFT code, with a search for lower electronic states (3 atoms): 217 s on 16 vCPUs (Intel Xeon).", "HSE06-D3(BJ) single point of a molecule in our DFT code, with a search for lower electronic states (3 atoms): 17 s on one H200.", "ωB97M-V single point of a molecule in our DFT code, with a search for lower electronic states (3 atoms): 27 s on one H200.", "HSE06-D3(BJ) single point in our DFT code, with a search for lower electronic states (69 atoms): 52 s on one H200.", "r²SCAN+rVV10 single point of the bulk crystal in our DFT code, with a search for lower electronic states (3 atoms): 8 s on 16 vCPUs (AMD EPYC).", "rev-vdW-DF2 single point of the bulk crystal in our DFT code, with a search for lower electronic states (3 atoms): 6 s on 16 vCPUs (AMD EPYC).", "RPBE single point of the bulk crystal in our DFT code, with a search for lower electronic states (3 atoms): 6 s on 16 vCPUs (AMD EPYC).", "HSE06-D3(BJ) single point of the bulk crystal in our DFT code, with a search for lower electronic states (3 atoms): 100 s on 16 vCPUs (AMD EPYC).", "ωB97M-V single point of the bulk crystal in our DFT code, with a search for lower electronic states (3 atoms): 30 s on one H200."]}